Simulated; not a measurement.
{"formula": "C6H4N2O4", "space_group": "P2_1/c", "property": "band gap", "method": {"name": "HSE06, without phonons or spin–orbit coupling, but for the values that name the coupling", "program": "dft", "known_error": ""}, "notes": ["Coordinates of k are in the reciprocal axes of the conventional cell."], "structure": {"cell": {"a": 5.616, "b": 5.323, "c": 11.836, "beta": 115.97}, "sites": [["C", "4e", 0.0237, 0.1928, 0.4314], ["C", "4e", 0.2256, 0.589, 0.1038], ["C", "4e", 0.2499, 0.109, 0.5337], ["H", "4e", 0.3951, 0.6599, 0.1845], ["H", "4e", 0.4388, 0.1989, 0.5583], ["O", "4e", 0.1539, 0.5037, 0.7225], ["O", "4e", 0.2727, 0.0317, 0.8766], ["N", "4e", 0.0496, 0.0994, 0.8564]], "relaxed_in": "r²SCAN+rVV10", "starting_structure": "a measured one from the Crystallography Open Database"}, "values": {"band_gap_eV": 3.49, "gap_type": "indirect, but nearly direct", "valence_top_at": "zone-boundary point k = (0.5, 0, 0)", "conduction_bottom_at": "zone-boundary point k = (0.5, 0.5, −0.5)", "least_direct_gap_eV": 3.51, "least_direct_gap_at": "zone-boundary point k = (0.5, 0.5, −0.5)", "band_gap_with_spin_orbit_eV": 3.49}, "ground_state": {"method": "r²SCAN+rVV10", "program": "dft", "energy_above_hull_meV_per_atom": 597, "band_gap_eV": 2.68, "magnetic_order": "none"}, "notes_on_the_results": {"notes": ["Spin–orbit coupling doesn't change the gap in r²SCAN on this structure, and so is taken not to change HSE06's."]}, "run_times": {"this_property": ["HSE06 single point with band energies (32 atoms, 32 k-points, bands at 5 k-points): 25 s on 16 vCPUs (AMD EPYC).", "r²SCAN single point (32 atoms, 36 k-points): 10 s on 4 vCPUs (Intel Xeon).", "r²SCAN single point (32 atoms, 147 k-points): 8 s on 16 vCPUs (AMD EPYC).", "r²SCAN single point with band energies, 4 runs (32 atoms, 36 k-points): from 3 s (bands at 10 k-points) to 7 s (bands at 33 k-points) on 16 vCPUs (AMD EPYC), summing to 20 s.", "r²SCAN+SOC single point with band energies (32 atoms, 36 k-points, with a search for the band edges over many further k-points): 13 s on 16 vCPUs (AMD EPYC).", "Together these used 18 vCPU-minutes.", "Of these, the runs added for a study of the band edges with spin–orbit coupling (methods run: r²SCAN, r²SCAN+SOC) used 12 vCPU-minutes.", "A calculation may also rest on runs that weren't added for it."]}}